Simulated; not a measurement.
{"formula": "TiFeRuSi", "space_group": "F-43m", "property": "point defect", "of": {"defect": "Ti vacancy"}, "method": {"name": "r²SCAN supercell at one k-point, searched from several starting structures in PBEsol, corrected for its size, and set against HSE06's band edges", "program": "VASP 6.6.1, with our DFT code for the band edges and the permittivity, and pydefect 0.10.1 for the correction"}, "notes": ["The remaining notes are on the crystal's structure and ground state.", "r²SCAN puts the magnetic metals Cr, Fe and Co too low in energy beside many of their compounds, so one that has been made can seem unstable, most of all where that element is among its competing phases.", "In an intermetallic compound, boride, carbide or silicide of a transition metal, the gap in r²SCAN can be too wide as well as too narrow."], "caution": "Some of these results are doubtful; see the notes after them.", "structure": {"cell": {"a": 5.821}, "sites": [["Ti", "4a", 0, 0, 0], ["Fe", "4c", 0.25, 0.25, 0.25], ["Ru", "4d", 0.75, 0.75, 0.75], ["Si", "4b", 0.5, 0.5, 0.5]], "relaxed_in": "r²SCAN", "starting_structure": "a calculated one from the Open Quantum Materials Database"}, "values": {"host_band_gap_eV": 1.37, "stable_charges": null, "transition_levels": [{"charges": "-3/-4", "above_valence_band_eV": null, "below_conduction_band_eV": null}], "formation_energy_with_fermi_level_at_valence_band_top_eV": {"-3": null, "-4": 4.84}, "formation_energy_with_fermi_level_in_mid_gap_eV": null, "growth_for_these_energies": {"favours_the_defect": "most", "chemical_potentials_from_elements_at_0_K_eV": {"Ti": -1.36}, "in_equilibrium_with": ["the phases into which the crystal would decompose, in its place", "solid Fe₂TiSi from the Materials Project", "solid Fe₃Si from our own calculations", "solid TiFe₄Si₃ (structure by analogy)"]}, "opposite_growth": {"chemical_potentials_from_elements_at_0_K_eV": {"Ti": -0.66}, "in_equilibrium_with": ["the phases into which the crystal would decompose, in its place", "solid Fe₂TiSi from the Materials Project", "solid Ti₂Fe₃Si (structure by analogy)", "solid TiFeSi from the Materials Project"], "adds_to_formation_energy_eV": 0.71}}, "ground_state": {"method": "r²SCAN", "program": "our DFT code", "energy_above_hull_meV_per_atom": 39, "magnetic_order": "none"}, "notes_on_the_results": {"notes": ["Charges from +2 to −4 were calculated, in a supercell of 64 atoms whose images lie 10.1 Å apart. There, at one mean-value k-point, away from Γ, VASP relaxed 19 defect structures with PBEsol, and then, with r²SCAN, the best at each charge that the defect held. A relaxation stops, often at its first step in the second functional, once it is predicted to gain under 4 meV more in the first or 8 meV in the second, and that gain is counted. One that runs out of steps may have up to 50 meV left. The size correction (after Kumagai and Oba) uses a static permittivity of 52.", "Aligned by the mean electrostatic potential, HSE06's valence-band top lies 0.40 eV below r²SCAN's, and its conduction-band bottom 0.37 eV above r²SCAN's, whose gap is 0.61 eV with the supercell's settings. Unless it is said below, a deep level stays put while those edges move, so its depth changes by that edge's shift.", "The level (−3/−4) isn't settled: at a charge of −3, its hole might trap itself in so polar a crystal, and no distortion that would trap it was calculated. Whatever that state's energy, the charges −2 and −4 cross 0.73 eV above the valence-band top and 0.64 eV below the conduction-band bottom.", "At a charge of 0, with two unpaired electrons and 63% of the atoms' spin on four Fe, its 4 nearest Fe (at first 2.52 Å away) move about 0.1 Å inwards, its 4 nearest Ru (at first 2.52 Å away) move by under 0.05 Å on average, and its 6 nearest Si (at first 2.91 Å away) move by under 0.05 Å on average. At a charge of −1, with three unpaired electrons and 59% of the atoms' spin on three Fe, its 4 nearest Fe (at first 2.52 Å away) move about 0.1 Å inwards, its 4 nearest Ru (at first 2.52 Å away) move by under 0.05 Å on average, and its 6 nearest Si (at first 2.91 Å away) move by under 0.05 Å on average. At a charge of −2, with two unpaired electrons and 59% of the atoms' spin on two Fe, its 4 nearest Fe (at first 2.52 Å away) move about 0.05 Å inwards, its 4 nearest Ru (at first 2.52 Å away) move by under 0.05 Å on average, and its 6 nearest Si (at first 2.91 Å away) move about 0.05 Å inwards. At a charge of −4, its 4 nearest Fe (at first 2.52 Å away) move about 0.05 Å outwards, its 4 nearest Ru (at first 2.52 Å away) move by under 0.05 Å on average, and its 6 nearest Si (at first 2.91 Å away) move about 0.05 Å inwards.", "These energies put the crystal 39 meV per atom above its competing phases of other formulas, so it is taken as level with them, which narrows the chemical potentials' range or fixes them.", "The following capture's numbers are only for information, and aren't settled, since the energy of one of its two charges isn't. At a charge of −1 the defect can capture an electron from the conduction-band bottom, which frees 0.82 eV. The atoms then move, by 1.4 amu^½ Å in mass-weighted distance, and give 0.23 eV to phonons, so the emission peaks at 0.58 eV. Of that relaxation, 0.03 eV is the correction for the cell's size, mostly for the ions' polarisation beyond it. The motion and its forces are only those within the cell. By the forces that set off that motion, the phonons' mean energy is 34 meV, and so the Huang–Rhys factor is 7.0. That makes the band 0.21 eV wide at half its height in the cold, and 0.28 eV at 300 K. The two states' parabolas cross 0.36 eV up, which is the classical barrier to capture without light. Any error in HSE06's gap passes into these energies.", "These further numbers aren't settled. A state at a charge of −3 isn't counted, since a carrier might trap itself more deeply. If it is counted, then by r²SCAN's own states, at +2, +1, 0, −1, −2, −3 and −4, (−2/−3) lies 0.68 eV below the conduction-band bottom, and (−3/−4) lies 0.60 eV below the conduction-band bottom.", "Whether a charge more positive than −3 is stable isn't known, since that turns on an energy that this method can't give.", "These numbers aren't settled, and are only for information. The charges that came out stable are 0, −1, −2 and −4. With the Fermi level at the valence-band top, the formation energy came out at 3.59 eV at a charge of +2, 3.67 eV at +1, 2.35 eV at 0, 2.83 eV at −1, 3.38 eV at −2 and 4.81 eV or less at −3. A bound isn't a run's energy, but that of the next charge with a weakly bound carrier added. Counted from the valence-band top, the runs put the level (0/−1) at 0.47 eV, the level (−1/−2) at 0.55 eV and the level (−2/−4) at 0.73 eV. In mid-gap the formation energy came out at 2.01 eV.", "With the Fermi level less than 0.16 eV below the conduction-band bottom its energy is below zero, so it would form until it had pushed the Fermi level back.", "The size correction reaches 1.6 eV, so the energy at a charge of −4 is less sure. Each charge's spin was chosen at a k-point that splits degenerate levels, and in PBEsol unless another came close there, so a higher one may be the true one. HSE06 may make the gap of a non-magnetic compound of Fe far too wide, as it does pyrite's by over 1 eV, so levels may lie nearer one edge or both than is given. The edges' error also passes into the formation energies of charged states, and of those with a shallow or localised carrier."], "on_the_method": {"known_error": "This sort of defect wasn't checked systematically, but donors' levels deeper than 0.1 eV were 0.4 eV from measured ones on average, and anion vacancies' 0.6 eV; formation energies were 0.5 eV off for Schottky and Frenkel pairs, nearly all in halides, and a like calculation of neutral oxygen vacancies was 0.8 eV off."}}, "run_times": {"this_property": ["Our DFT code, r²SCAN single point (4 atoms, 6×6×6 k-mesh): 5 s on 4 vCPUs (AMD EPYC).", "Our DFT code, HSE06 single point with band energies (4 atoms, 7×7×7 k-mesh, bands at 2 k-points): 20 s on 16 vCPUs (AMD EPYC).", "Our DFT code, r²SCAN single point with band energies (4 atoms, 7×7×7 k-mesh, bands at 4 k-points): 5 s on 4 vCPUs (AMD EPYC).", "Our DFT code, r²SCAN DFPT Γ-point phonons, permittivity and Born charges with their ground state (4 atoms, 9×9×9 k-mesh, further k-points of its own for the field's response): 31 s on 4 vCPUs (AMD EPYC).", "pydefect, finite-size charge corrections, 24 runs: 2 to 3 s each on 4 vCPUs, summing to 54 s.", "Its runs, timed or not, include those on the perfect crystal, and any on an element, but not those behind its hull of competing phases."]}}